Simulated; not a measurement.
{"series": "Scattering at the faces of Ru (hcp), with half of a further layer, as a strip between two straight steps", "what_changes": "the face", "about": "These values are gathered from the members' own records, and the series may have further members that aren't given here. A pair of members is compared in the methods that have both. The methods disagree on it if two put it in opposite orders, each by more than any stated margin, and it's otherwise too close to tell if one is within that margin. Signs are counted likewise. A percentage is null where the mean size is within the margin. Agreement between methods doesn't show that they're right.", "quantities": [{"quantity": "drift_lost", "methods_and_checks": ["Plane-wave PAW DFT in the DFT code gave the probabilities with which the face reflects each Bloch state at the Fermi level of a half-infinite crystal into each other one. Boltzmann's equation then gave what that costs a current along the face, with the crystal's own band velocities and one mean free path for all states. Nothing is fitted. Structures were relaxed in r²SCAN (with rVV10 under a sheet), in cells about 1 nm wide, but for steps and ordered layers. A learned potential first relaxed any defects and roughness, and annealed or melted any cover that was laid at random, which may have ordered. All methods share those structures. Faces and their endings were chosen by their geometry, and not by their energies. drift_lost is 0 for a face that keeps every electron's velocity along it, and 1 for a diffuse one, and it passes 1 where electrons are turned back. One minus it is the specularity that gives a thick film the same resistivity under Fuchs' boundary condition on this crystal's own Fermi surface. That isn't the one that the free-electron formula would fit, nor the share that keeps its wavevector. The added resistivity times the thickness is for one such face on a film that is much thicker than the mean free path, and doesn't depend on that path. Both are means over the current's directions in the face, unless one is named. A point defect's cross-section is the rise in drift_lost over the flat bare face's, times the area for each defect. The atoms are frozen. Left out are roughness on scales beyond the cell, any conduction by surface states or by a covering layer itself, collisions while an electron lingers at the face, and a thin film's own quantised bands. This method missed its lab check. The main method differed from 14 measured rises in resistivity of thin single-crystal films, of 6 elemental metals, by a factor of 1.8 on average (all too low), with a guessed roughness or cover and the other face diffuse. In the one magnet it was over fourfold too low. It differed from 12 measured effects of covering or roughening a face by a factor of 2.0 on average, and on differences between one metal's covers did hardly better than predicting none. Nearly all of those measurements are from one laboratory. No compound has a firm check. Earlier calculations of scattering at faces missed too. For adsorbates in eight small cells, a cutoff of 570 eV, a thicker slab and a denser self-consistent mesh each moved drift_lost by at most 1.5%, four times the summed k-points by at most 3% (but one bare face's by 7%), and a deeper and finer relaxation by at most 6%. Cells 1.5 times as wide moved it by at most 3% for four rough faces and by +13% for an oxidised one, and raised four lone adsorbates' cross-sections by 0 to 23%. A smearing of 0.2 eV can itself change a face's reflections. Quantum wave packets, in tight-binding models fitted to DFT, were run on wide unrelaxed films 4 to 10 nm thick, with a lifetime of 15 fs. Their rise over the bulk's resistivity was the following multiple of this model's for the same finite film: 1.07 to 1.4 for rough Cu(111) and Cu(100), 1.4 to 1.6 for rough Rh(111), 1.6 to 2.4 for rough Mo(100), 0.8 to 0.9 for flat Cu(111), 1.2 to 1.3 for flat Rh(111), and 1.6 to 1.9 for flat Mo(100). On flat Cu(100) they gave a rise of 2 to 4%, where this model gives under 0.5%."], "members": [{"member": "Ru(0001)", "note": "A whole layer of the conductor is 2.13 Å thick. Its steps are about 14.1 Å apart.", "r²SCAN": 0.452, "PBEsol": 0.449, "LAK": 0.453}, {"member": "Ru(10-10), ending in Ru that lies 0.78 Å above the next layer", "note": "A whole layer of the conductor is 2.34 Å thick. Its steps are about 12.8 Å apart.", "r²SCAN": 0.564, "PBEsol": 0.564, "LAK": 0.56}, {"member": "Ru(10-11), ending in Ru that lies 0.34 Å above the next layer", "note": "A whole layer of the conductor is 2.05 Å thick. Its steps are about 14.6 Å apart.", "r²SCAN": 0.652, "PBEsol": 0.651, "LAK": 0.649}, {"member": "Ru(11-20)", "note": "A whole layer of the conductor is 1.35 Å thick. Its steps are about 14.1 Å apart.", "r²SCAN": 0.798, "PBEsol": 0.798, "LAK": 0.802}], "agreement": {"margin": 0.02, "all methods": {"on_each_member's_sign": {"agree": 4, "disagree": 0}, "on_each_pair's_order": {"agree": 6, "disagree": 0}}, "PBEsol against r²SCAN": {"on_each_member's_sign": {"agree": 4, "disagree": 0}, "on_each_pair's_order": {"agree": 6, "disagree": 0}, "mean_difference": -0.001, "mean_absolute_difference_as_percent_of_the_mean_size": 0.2, "mean_absolute_difference_in_changes_between_members_as_percent_of_their_mean_size": 0.9}, "LAK against r²SCAN": {"on_each_member's_sign": {"agree": 4, "disagree": 0}, "on_each_pair's_order": {"agree": 6, "disagree": 0}, "mean_difference": -0.0005, "mean_absolute_difference_as_percent_of_the_mean_size": 0.5, "mean_absolute_difference_in_changes_between_members_as_percent_of_their_mean_size": 2.5}}}, {"quantity": "one face's added resistivity times the film's thickness, in µΩ cm nm", "methods_and_checks": ["Plane-wave PAW DFT in the DFT code gave the probabilities with which the face reflects each Bloch state at the Fermi level of a half-infinite crystal into each other one. Boltzmann's equation then gave what that costs a current along the face, with the crystal's own band velocities and one mean free path for all states. Nothing is fitted. Structures were relaxed in r²SCAN (with rVV10 under a sheet), in cells about 1 nm wide, but for steps and ordered layers. A learned potential first relaxed any defects and roughness, and annealed or melted any cover that was laid at random, which may have ordered. All methods share those structures. Faces and their endings were chosen by their geometry, and not by their energies. drift_lost is 0 for a face that keeps every electron's velocity along it, and 1 for a diffuse one, and it passes 1 where electrons are turned back. One minus it is the specularity that gives a thick film the same resistivity under Fuchs' boundary condition on this crystal's own Fermi surface. That isn't the one that the free-electron formula would fit, nor the share that keeps its wavevector. The added resistivity times the thickness is for one such face on a film that is much thicker than the mean free path, and doesn't depend on that path. Both are means over the current's directions in the face, unless one is named. A point defect's cross-section is the rise in drift_lost over the flat bare face's, times the area for each defect. The atoms are frozen. Left out are roughness on scales beyond the cell, any conduction by surface states or by a covering layer itself, collisions while an electron lingers at the face, and a thin film's own quantised bands. This method missed its lab check. The main method differed from 14 measured rises in resistivity of thin single-crystal films, of 6 elemental metals, by a factor of 1.8 on average (all too low), with a guessed roughness or cover and the other face diffuse. In the one magnet it was over fourfold too low. It differed from 12 measured effects of covering or roughening a face by a factor of 2.0 on average, and on differences between one metal's covers did hardly better than predicting none. Nearly all of those measurements are from one laboratory. No compound has a firm check. Earlier calculations of scattering at faces missed too. For adsorbates in eight small cells, a cutoff of 570 eV, a thicker slab and a denser self-consistent mesh each moved drift_lost by at most 1.5%, four times the summed k-points by at most 3% (but one bare face's by 7%), and a deeper and finer relaxation by at most 6%. Cells 1.5 times as wide moved it by at most 3% for four rough faces and by +13% for an oxidised one, and raised four lone adsorbates' cross-sections by 0 to 23%. A smearing of 0.2 eV can itself change a face's reflections. Quantum wave packets, in tight-binding models fitted to DFT, were run on wide unrelaxed films 4 to 10 nm thick, with a lifetime of 15 fs. Their rise over the bulk's resistivity was the following multiple of this model's for the same finite film: 1.07 to 1.4 for rough Cu(111) and Cu(100), 1.4 to 1.6 for rough Rh(111), 1.6 to 2.4 for rough Mo(100), 0.8 to 0.9 for flat Cu(111), 1.2 to 1.3 for flat Rh(111), and 1.6 to 1.9 for flat Mo(100). On flat Cu(100) they gave a rise of 2 to 4%, where this model gives under 0.5%."], "members": [{"member": "Ru(0001)", "note": "A whole layer of the conductor is 2.13 Å thick. Its steps are about 14.1 Å apart.", "r²SCAN": 3.23, "PBEsol": 3.23, "LAK": 3.25}, {"member": "Ru(10-10), ending in Ru that lies 0.78 Å above the next layer", "note": "A whole layer of the conductor is 2.34 Å thick. Its steps are about 12.8 Å apart.", "r²SCAN": 3.82, "PBEsol": 3.83, "LAK": 3.78}, {"member": "Ru(10-11), ending in Ru that lies 0.34 Å above the next layer", "note": "A whole layer of the conductor is 2.05 Å thick. Its steps are about 14.6 Å apart.", "r²SCAN": 5.88, "PBEsol": 5.89, "LAK": 5.83}, {"member": "Ru(11-20)", "note": "A whole layer of the conductor is 1.35 Å thick. Its steps are about 14.1 Å apart.", "r²SCAN": 6.14, "PBEsol": 6.17, "LAK": 6.16}], "agreement": {"margin": 0.3, "all methods": {"on_each_member's_sign": {"agree": 4, "disagree": 0}, "on_each_pair's_order": {"agree": 5, "disagree": 0, "too_close_to_tell": 1}}, "PBEsol against r²SCAN": {"on_each_member's_sign": {"agree": 4, "disagree": 0}, "on_each_pair's_order": {"agree": 5, "disagree": 0, "too_close_to_tell": 1}, "mean_difference": 0.0125, "mean_absolute_difference_as_percent_of_the_mean_size": 0.3, "mean_absolute_difference_in_changes_between_members_as_percent_of_their_mean_size": 0.8}, "LAK against r²SCAN": {"on_each_member's_sign": {"agree": 4, "disagree": 0}, "on_each_pair's_order": {"agree": 5, "disagree": 0, "too_close_to_tell": 1}, "mean_difference": -0.0125, "mean_absolute_difference_as_percent_of_the_mean_size": 0.7, "mean_absolute_difference_in_changes_between_members_as_percent_of_their_mean_size": 2.5}}}]}